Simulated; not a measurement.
{"material": "amorphous Si₄₀Al₃₁Ti₁₉B₁₀ oxide", "nominal_atomic_percent": {"Al": 11.09, "B": 3.58, "O": 64.22, "Si": 14.31, "Ti": 6.8}, "how_its_cells_were_made": "The learned potential PET-MAD-S 1.6 cooled 6 melts of about 99 atoms (starting temperature 3900 to 4400 K) at 110 to 120 K/ps, with its pressure corrected to DFT's, to 45% of their starting temperature, and then to 300 K in a few ps. VASP, in r²SCAN+rVV10 without spin, then relaxed each glass's atoms and volume at 0 K. Springs kept the hot anions from pairing. So fast a quench leaves more disorder than a real glass has, and the composition may really crystallise or unmix.", "cell": "Number 3 of 6. One cell's values scatter about the glass's.", "atoms_in_the_cell": {"Al": 12, "B": 4, "O": 64, "Si": 14, "Ti": 6}, "structure": {"method": "A learned potential's quench, last relaxed in r²SCAN+rVV10 by our DFT code.", "cubic_cell_side_angstrom": 11.195, "positions_angstrom": {"Al": [[2.16, 9.53, 0.35], [8.47, 3.17, 9.66], [2.96, 3.92, 5.85], [8.57, 8.83, 10.36], [7.92, 7.87, 5.74], [0.36, 4.0, 10.55], [9.09, 0.49, 11.08], [5.77, 4.6, 10.43], [3.64, 2.73, 3.56], [4.98, 8.78, 2.31], [0.49, 5.52, 2.0], [8.42, 9.9, 3.41]], "B": [[4.37, 10.54, 4.88], [6.8, 4.64, 8.02], [3.86, 7.09, 8.24], [2.83, 6.3, 5.04]], "O": [[9.11, 2.47, 3.6], [7.64, 0.06, 7.04], [9.71, 10.85, 4.04], [8.61, 1.37, 9.61], [5.43, 9.77, 0.93], [6.06, 4.98, 6.96], [4.03, 7.29, 2.56], [2.19, 5.94, 2.08], [0.22, 5.71, 0.22], [11.01, 4.04, 2.46], [1.14, 10.04, 3.33], [9.98, 3.86, 9.92], [0.34, 1.21, 2.86], [7.56, 3.58, 8.24], [1.37, 0.85, 9.7], [7.13, 3.81, 4.84], [7.63, 7.56, 7.41], [7.54, 9.59, 5.03], [8.51, 6.24, 2.86], [7.09, 1.15, 4.72], [0.78, 7.53, 9.43], [3.65, 3.83, 2.26], [0.48, 2.48, 0.44], [6.41, 1.03, 0.47], [9.44, 7.63, 4.93], [6.88, 6.71, 4.88], [2.82, 7.87, 7.75], [8.03, 10.27, 0.15], [1.96, 0.04, 0.88], [4.48, 9.91, 3.67], [7.11, 8.04, 9.94], [6.67, 5.6, 9.12], [4.55, 3.68, 9.67], [2.16, 0.94, 7.28], [3.05, 3.71, 7.5], [11.15, 6.88, 2.94], [6.75, 2.7, 2.51], [3.07, 11.05, 5.01], [5.31, 10.77, 5.8], [4.17, 6.16, 5.34], [2.31, 7.48, 4.49], [3.11, 9.26, 1.81], [3.66, 1.17, 2.81], [0.6, 0.45, 5.31], [5.1, 5.63, 0.44], [9.29, 8.7, 2.53], [10.7, 0.05, 0.16], [8.81, 1.89, 1.0], [1.05, 9.85, 8.09], [7.29, 10.85, 2.52], [1.06, 8.19, 0.77], [4.46, 3.61, 4.87], [2.02, 5.22, 5.19], [5.12, 7.61, 8.19], [7.14, 3.49, 11.03], [9.21, 9.93, 9.11], [9.8, 7.78, 10.91], [6.55, 8.04, 2.65], [1.88, 4.13, 9.82], [3.6, 5.91, 8.85], [2.72, 9.25, 9.98], [10.72, 0.74, 7.79], [2.39, 2.39, 4.98], [5.86, 5.43, 3.06]], "Si": [[6.68, 10.71, 1.05], [7.53, 2.54, 3.98], [9.65, 7.37, 3.34], [1.02, 0.27, 8.24], [3.23, 4.31, 8.97], [6.92, 11.02, 5.63], [7.2, 2.33, 1.02], [0.12, 7.32, 10.9], [0.04, 11.14, 3.88], [0.85, 0.94, 0.03], [1.84, 8.61, 8.79], [6.63, 7.28, 8.63], [6.97, 6.62, 3.23], [2.06, 0.96, 5.7]], "Ti": [[2.78, 10.85, 2.8], [2.13, 7.68, 2.73], [5.74, 5.03, 5.17], [4.24, 5.49, 1.97], [9.04, 0.19, 8.18], [10.34, 2.45, 2.28]]}}, "density": {"method": "The volume that VASP's r²SCAN+rVV10 gave after the learned potential's quench.", "known_error": "It was 4% from the measured density (root mean square) in 45 oxide glasses and dense films.", "g_per_cm3": 2.45}, "thermal_conductivity": {"method": "Calculated by the harmonic theory of Allen and Feldman, in r²SCAN+rVV10 without spin, by our plane-wave PAW DFT code. That relaxed the cell's atoms again at its volume, to 0.003 eV/Å, and found its force constants by perturbation theory, at 500 eV and Γ. They were interpolated to 4×4×4 wavevectors, with the long-ranged forces of the Born charges. A mode's diffusivity sums its couplings to the others by the heat flux, and we gave that sum's delta function a Gaussian's standard deviation of 1.5 meV, which is four spacings of the lower half of the modes. The modes have Bose–Einstein statistics, and the structure is frozen at every temperature. Anharmonicity, the long free paths of sound waves, any electrons' heat and a film's interfaces are left out.", "known_error": "It usually reads low, and it failed its check on films. For about 55 bulk oxide glasses at room temperature, it gave a median 0.8 of the measured value, and 0.65 to 1.1 for eight in ten. About a quarter of those were measured as diffusivities, which we multiplied by our own heat capacities. For 19 oxide and nitride films the median was 0.8 too, but that range was 0.5 to 1.6, and it predicted the changes between one laboratory's films no better than assuming none. In–Zn and In–Ga–Zn oxides read 0.45 to 0.75, and no oxide of Hf or Zr could be checked. Other temperatures are nearly unchecked, and the cold values can be much lower still, as Si₃N₄'s was at 100 K.", "at_300_k_w_per_m_k": 0.785, "along_x_y_and_z_at_300_k_w_per_m_k": [0.84, 0.79, 0.725], "by_temperature_w_per_m_k": {"100 K": 0.379, "150 K": 0.534, "200 K": 0.644, "250 K": 0.724, "300 K": 0.785, "400 K": 0.867, "500 K": 0.917, "600 K": 0.95}}, "dielectric_response": {"method": "Perturbation theory in r²SCAN+rVV10 by our DFT code, on a shifted 2×2×2 mesh, with the ions' part from the harmonic modes at Γ. One soft mode can dominate that part in a cell.", "known_error": "These weren't themselves checked against measurements. In 356 oxide cells both constants were a median 2% above those of a method in VASP, whose static constant erred by about 25% against measured oxides. That one was 1.6 to 1.8 times too high for five of nine films with much La or Zr, and only 0.4 to 0.6 of the four highest measured constants, those of Nb₂O₅, SrTa₂O₆, LaLuO₃ and a bismuth borate.", "electronic_dielectric_constant": 2.56, "static_dielectric_constant": 5.64, "mean_born_charges_e": {"Al": 2.77, "B": 2.29, "O": -1.75, "Si": 3.28, "Ti": 3.92}}, "run_times": ["r²SCAN+rVV10 relaxation, perturbation theory with a field and Allen–Feldman sums in our DFT code (100 atoms): 438 s on 16 vCPUs (AMD EPYC)."]}